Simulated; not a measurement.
{"formula": "La2SiBC", "space_group": "P2_1/m", "property": "plasma frequency and Fermi velocity", "method": {"name": "r²SCAN", "program": "The DFT code and BoltzTraP2 26.3.1", "known_error": "In our tests on 28 metals, its plasma frequencies missed the measured ones by 13% in the median and were mostly too high, most of all in the magnets Fe and FeSn, at 1.7 and 2.6 times the measured."}, "notes": ["BoltzTraP2 interpolated the bands from 2075 irreducible k-points. The sums over the Fermi surface are at 300 K, without spin–orbit coupling. The plasma frequency is Drude's, unscreened. All electrons are taken to have one mean free path λ, which isn't calculated. Correlations that make electrons heavier are left out."], "structure": {"cell": {"a": 6.468, "b": 3.751, "c": 8.682, "beta": 109.19}, "sites": [["La", "2e", 0.2184, 0.25, 0.3974], ["La", "2e", 0.2234, 0.25, 0.9617], ["Si", "2e", 0.6369, 0.25, 0.2905], ["B", "2e", 0.5592, 0.25, 0.7586], ["C", "2e", 0.8083, 0.25, 0.8258]], "relaxed_in": "r²SCAN", "starting_structure": "a calculated one from the Alexandria database"}, "values": {"plasma_frequency_eV": 2.75, "rms_fermi_velocity_1e5_m_per_s": 3.21, "resistivity_times_mean_free_path_1e-16_ohm_m2": 22.7, "lowest_plasma_frequency_eV": 2.01, "highest_plasma_frequency_eV": 3.73, "resistivity_times_mean_free_path_along_best_axis_1e-16_ohm_m2": 12.6, "resistivity_times_mean_free_path_along_worst_axis_1e-16_ohm_m2": 43.4}, "ground_state": {"method": "r²SCAN", "program": "dft", "energy_above_hull_meV_per_atom": 67, "magnetic_order": "none"}, "notes_on_the_results": {"notes": ["The plasma frequency is 3.73 eV along b, 2.17 at 2° from the normal to the bc plane and 2.01 at 2° from c, with a root mean square of 2.75. On their own k-mesh, these sums have 0.56 states per eV and atom at the Fermi level.", "The resistivity times λ is 12.6 × 10⁻¹⁶ Ω m² along b, 34.1 at 8° from a and 43.4 at 8° from the normal to the ab plane, with a harmonic mean of 22.7."]}, "run_times": {"this_property": ["r²SCAN single point with band energies, 7 runs (10 atoms, 240 k-points): from 10 s (bands at 110 k-points) to 1.9 min (bands at 2,075 k-points) on 16 vCPUs, summing to 3.5 min.", "BoltzTraP2, band interpolation and Boltzmann transport, 4 runs (10 atoms, 5 bands): from 4 s (110 irreducible k-points) to 27 s (2,075 irreducible k-points) on 4 vCPUs (AMD EPYC), summing to 41 s.", "Together these used 59 vCPU-minutes."]}}